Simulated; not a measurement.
{"formula": "Tl3Pb2NpS6", "space_group": "C2/m", "property": "relaxed structure and formation energy", "method": {"name": "r²SCAN+rVV10", "program": "dft", "known_error": "On compounds of Pa to Cm in our tests, with or without rVV10, it missed over 50 measured formation enthalpies by 0.07 to 0.08 eV per atom and 147 volumes by 2.2% on average."}, "notes": ["A learned potential took the relaxation's first steps, and DFT finished it. No distortion of lower symmetry was looked for, except any that an order of spins or orbitals brings, so the crystal may be unstable against one.", "The values with spin–orbit coupling rest on a further run, with no atom moved and the spins started along c. All the others leave it out. With Pa to Cm we haven't tested the coupling's effect on the formation energy against measurement, and it can differ much between functionals and between programs.", "The hull is built from a list of measured and predicted phases of these elements, in the same method. Most of those were relaxed by a learned potential and then loosely by DFT, which in a few left the potential's cell as it was.", "In our tests the cohesive energies of Th to Cm missed by up to 1 eV per atom.", "Without spin–orbit coupling, which lowers free atoms of Tl, Pb, Bi and Po, the cohesive energy is too high.", "A label such as Tl1 counts that element's sites, in the structure's order.", "The formation energy is relative to hcp Tl, fcc Pb, α-Np and orthorhombic S₈.", "Our list of phases has no other structure of this formula, so none was compared.", "A partly filled 5f shell has several states in r²SCAN, and a calculation can end in one that is up to 0.1 eV per atom above the lowest, with another gap and another ranking of the magnetic orders.", "The moments on neptunium are the spins alone, without the orbital moment, which opposes the spin and is usually as large or larger. The real moments on neptunium, and their order, may be quite different, or they may vanish.", "Neptunium has no stable isotope, so this crystal is radioactive.", "With spin–orbit coupling a gap in r²SCAN+rVV10 is usually too narrow, so it needn't be nearer the real one than the gap without.", "r²SCAN+rVV10 can choose the wrong magnetic order, or give one to a crystal that really has none."], "caution": "Some of these results are doubtful; see the notes after them.", "values": {"formation_energy_eV_per_atom": -0.86, "energy_above_hull_meV_per_atom": 22, "cohesive_energy_eV_per_atom": 3.91, "band_gap_eV": 0.81, "gap_is_direct": false, "least_direct_gap_eV": 0.92, "density_g_per_cm3": 7.45, "volume_Å3_per_atom": 27.06, "magnetic_order": "antiferromagnetic", "kind_of_order_is_decided_in_this_method": true, "net_moment_μB_per_formula_unit": 0.0, "formation_energy_with_spin_orbit_eV_per_atom": -0.786, "band_gap_with_spin_orbit_eV": 0.7, "dimensions_of_bonding": 3, "is_polar": false, "nearest_neighbours_Å": {"Np–S": 2.61, "Pb–S": 2.94, "Tl–S": 3.09}, "neighbours": {"Tl1": "6 S (4 at 3.14 and 2 at 3.32 Å) [TlS₆ octahedron, angles 73 to 107°]", "Tl2": "6 S (2 at 3.09, 2 at 3.13 and 2 at 3.36 Å) [TlS₆ octahedron, angles 74 to 101°]", "Pb": "6 S (4 at 2.94 and 2 at 2.97 Å) [PbS₆ octahedron, angles 77 to 97°]", "Np": "6 S (4 at 2.61 and 2 at 2.69 Å) [NpS₆ octahedron]", "S1": "1 Np at 2.69 Å, 2 Pb at 2.97 Å and 3 Tl (2 at 3.09 and 1 at 3.32 Å)", "S2": "1 Np at 2.61 Å, 2 Pb at 2.94 Å and 3 Tl (1 at 3.13, 1 at 3.14 and 1 at 3.36 Å)"}, "lowest_mixture_of_other_formulas": [{"formula": "Tl4NpS4", "space_group": "C2/m", "share_of_atoms": 0.562, "formation_energy_eV_per_atom": -0.96, "structure_is_from": "Alexandria"}, {"formula": "PbS", "space_group": "Fm-3m", "share_of_atoms": 0.333, "formation_energy_eV_per_atom": -0.671, "structure_is_from": "the Materials Project"}, {"formula": "NpS3", "space_group": "P2_1/m", "share_of_atoms": 0.083, "formation_energy_eV_per_atom": -1.421, "structure_is_by_analogy": true}, {"formula": "S", "share_of_atoms": 0.021}], "energy_above_that_mixture_meV_per_atom": 22}, "structure": {"cell": {"a": 7.261, "b": 12.418, "c": 7.58, "beta": 108.16}, "sites": [["Tl", "2a", 0, 0, 0], ["Tl", "4g", 0, 0.3285, 0], ["Pb", "4h", 0, 0.1643, 0.5], ["Np", "2d", 0, 0.5, 0.5], ["S", "4i", 0.2735, 0, 0.7205], ["S", "8j", 0.2166, 0.35, 0.7043]], "relaxed_in": "r²SCAN+rVV10", "before_relaxation": {"source": "a calculated one from the Alexandria database", "space_group": "C2/m", "cell": {"a": 7.322, "b": 12.571, "c": 7.696, "beta": 108.01}, "sites": [["Tl", "2a", 0, 0, 0], ["Tl", "4g", 0, 0.3315, 0], ["Pb", "4h", 0, 0.1665, 0.5], ["Np", "2d", 0, 0.5, 0.5], ["S", "4i", 0.2746, 0, 0.7129], ["S", "8j", 0.2156, 0.3514, 0.7025]]}}, "notes_on_the_results": {"notes": ["Through its 6 S, each Tl shares edges with 6 Tl, 4 Pb and 2 Np, and corners with 4 Pb and 2 Np. Through its 6 S, Pb shares edges with 6 Tl, 3 Pb and 3 Np, and corners with 6 Tl. Through its 6 S, Np shares edges with 6 Tl and 6 Pb, and corners with 6 Tl.", "In its magnetic order, a distortion shifts atoms by up to 0.02 Å, which is averaged out in the structure that is given.", "Its gap is called direct or indirect in the zone of the magnetic cell, which is twice as large as the crystal's primitive cell and folds its bands. r²SCAN puts the filled 5f levels of neptunium too high and the empty ones too low, so the real gap may be much wider than r²SCAN's.", "Spin–orbit coupling changes the gap by at most a third, and on average narrows the direct gaps by under a third of the least one, so the bands are taken not to be inverted by it."]}, "run_times": {"relaxation_and_ground_state": ["The learned potential PET-OMat, first guess at the structure, which DFT may not use (12 atoms): 11 s on 4 vCPUs (AMD EPYC).", "r²SCAN+rVV10 single point, 7 runs (12 atoms): from 40 s (32 k-points, light settings) to 85 s (30 k-points, spin-polarised) on 4 vCPUs (Intel Xeon), summing to 7.7 min.", "r²SCAN+rVV10 single point, 7 runs (spin-polarised): from 17 s (24 atoms, 21 k-points, light settings) to 4.1 min (24 atoms, 20 k-points, light settings) on 16 vCPUs, summing to 9.0 min.", "r²SCAN+rVV10 relaxation, 4 runs (spin-polarised): from 99 s (12 atoms, 180 k-points, 2 steps) to 23 min (24 atoms, 90 k-points, 4 steps) on 16 vCPUs (Intel Xeon), summing to 30 min.", "r²SCAN+rVV10 relaxation (24 atoms, 90 k-points, spin-polarised, 5 steps): 17 min on 32 vCPUs (Intel Xeon).", "r²SCAN+rVV10 relaxation, with its SCF unconverged (24 atoms, 90 k-points, spin-polarised): 10 min on 16 vCPUs (Intel Xeon).", "r²SCAN+rVV10 single point with band energies, 4 runs (24 atoms, spin-polarised): from 2.0 min (24 k-points, bands at 12 k-points) to 17 min (90 k-points, bands at 69 k-points) on 16 vCPUs, summing to 31 min.", "r²SCAN+rVV10+SOC single point with band energies, 2 runs (24 atoms, 24 k-points): 26 min (bands at 12 k-points) and 86 min (with a search for the band edges over many further k-points) on 16 vCPUs (Intel Xeon).", "Together these used 61 vCPU-hours."]}}